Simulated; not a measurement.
{"formula": "BaCa3Te4", "space_group": "P6_3/mmc", "property": "large polarons", "method": {"name": "r²SCAN+rVV10, by Fröhlich's model and Feynman's solution of it, from the band masses, the Born charges and the vibrations at Γ, with the response to a field in r²SCAN", "program": "dft", "known_error": "In our tests on six simple semiconductors and halides, the electrons' coupling lay within 20% of the value that follows from measurements in five (listed by Devreese, arXiv:cond-mat/0004497) and was half of it in CuCl (whose measured phonon we took from memory), and holes, edges of d or f bands and compounds of Pb, Bi or Po weren't tested."}, "notes": ["Spin–orbit coupling is left out. Where an edge is made of the levels of Te, other than s levels, it can change that carrier's mass severalfold, and the other values change with the mass.", "Masses are in electron masses, at the polar phonons' energy from each band edge, and α is the Fröhlich coupling. The model leaves out short-range forces, which can trap a carrier whatever its α.", "The remaining notes are on the crystal's structure and ground state.", "The gap in r²SCAN+rVV10 is typically 20 to 30% too narrow, by our tests.", "With spin–orbit coupling a gap in r²SCAN+rVV10 is usually too narrow, so it needn't be nearer the real one than the gap without."], "values": {"electron_frohlich_coupling": 1.36, "electron_polaron_binding_meV": 34, "electron_polaron_mass_m_e": 0.62, "hole_frohlich_coupling": 1.29, "hole_polaron_binding_meV": 33, "hole_polaron_mass_m_e": 0.52, "mean_longitudinal_polar_phonon_meV": 25}, "structure": {"cell": {"a": 4.573, "c": 30.438}, "sites": [["Ba", "2c", "1/3", "2/3", 0.25], ["Ca", "2a", 0, 0, 0], ["Ca", "4f", "1/3", "2/3", 0.6185], ["Te", "4e", 0, 0, 0.1772], ["Te", "4f", "1/3", "2/3", 0.0593]], "relaxed_in": "r²SCAN+rVV10", "starting_structure": "a calculated one from the Alexandria database"}, "ground_state": {"method": "r²SCAN+rVV10", "program": "dft", "energy_above_hull_meV_per_atom": 31, "magnetic_order": "none"}, "notes_on_the_results": {"notes": ["ε∞ is 5.86 and ε₀ is 11.1, and 1/ε∞ − 1/ε₀, as a mean over directions, is 0.0806. The longitudinal polar modes that screen most lie between 21 and 27 meV.", "Electrons, at M: the conductivity mass is 0.47, and α uses ⟨√m⟩² = 0.51. Summed over the polar modes, α is 1.36, and with a mean phonon of 25 meV the length √(ħ/2mω) is 17.4 Å. The polaron is bound by 34.2 meV, and its mass is 0.62. With the band's anisotropy, the coupling is taken to add to the polaron's mass as α = 1.51 would in a round band. By direction and band, the masses run from about 0.32 to 1.3 or more, so one mass stands for them only roughly.", "Holes, at Γ: the conductivity mass is 0.38, and α uses ⟨√m⟩² = 0.46. Summed over the polar modes, α is 1.29, and with a mean phonon of 25 meV the length √(ħ/2mω) is 18.2 Å. The polaron is bound by 32.6 meV, and its mass is 0.52. With the band's anisotropy, the coupling is taken to add to the polaron's mass as α = 1.63 would in a round band. By direction and band, the masses run from about 0.17 to 0.88 or more, so one mass stands for them only roughly."]}, "run_times": {"this_property": ["r²SCAN+rVV10 finite-difference Γ-point phonons with their ground state (16 atoms, 36 k-points): 71 s on 16 vCPUs (AMD EPYC).", "r²SCAN DFPT permittivity and Born charges with their ground state (16 atoms, 36 k-points, further k-points of its own for the field's response): 32 s on 16 vCPUs (AMD EPYC).", "r²SCAN+rVV10 single point with band energies, 2 runs (16 atoms, 25 k-points): 13 s (bands at 49 k-points) and 19 s (bands at 42 k-points) on 16 vCPUs (AMD EPYC).", "Together these used 36 vCPU-minutes."]}}